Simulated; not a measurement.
{"formula": "Ba2MgZrS5", "space_group": "Cmc2_1", "property": "band gap", "method": {"name": "HSE06, without phonons or spin–orbit coupling, but for the values that name the coupling", "program": "dft", "known_error": "In our tests on 150 semiconductors to which it gave 1 to 4 eV, HSE06 missed the measured gap by 0.3 eV on average, and was up to about 1 eV too narrow in ionic ones."}, "notes": ["Coordinates of k are in the reciprocal axes of the conventional cell."], "values": {"band_gap_eV": 1.97, "gap_type": "indirect", "valence_top_at": "Γ", "conduction_bottom_at": "zone-boundary point k = (0, 1, 0)", "least_direct_gap_eV": 2.04, "least_direct_gap_at": "Γ", "band_gap_with_spin_orbit_eV": 1.95}, "structure": {"cell": {"a": 4.024, "b": 17.643, "c": 12.822}, "sites": [["Ba", "4a", 0, 0.1071, 0], ["Ba", "4a", 0, 0.1303, 0.378], ["Mg", "4a", 0, 0.4456, 0.2342], ["Zr", "4a", 0, 0.212, 0.6677], ["S", "4a", 0, 0.0644, 0.6317], ["S", "4a", 0, 0.283, 0.0366], ["S", "4a", 0, 0.3073, 0.3023], ["S", "4a", 0, 0.3515, 0.684], ["S", "4a", 0, 0.498, 0.9012]], "relaxed_in": "r²SCAN+rVV10", "starting_structure": "a calculated one from the Alexandria database"}, "ground_state": {"method": "r²SCAN+rVV10", "program": "dft", "energy_above_hull_meV_per_atom": 39, "band_gap_eV": 1.41, "magnetic_order": "none"}, "notes_on_the_results": {"notes": ["The gap with spin–orbit coupling is HSE06's, less the 0.02 eV that the coupling takes from the gap in r²SCAN on this structure."]}, "run_times": {"this_property": ["HSE06 single point with band energies (18 atoms, 60 k-points, bands at 2 k-points): 68 s on 32 vCPUs (AMD EPYC).", "r²SCAN single point (18 atoms, 24 k-points): 17 s on 4 vCPUs (AMD EPYC).", "r²SCAN single point (18 atoms, 120 k-points): 11 s on 16 vCPUs (AMD EPYC).", "r²SCAN single point with band energies (18 atoms, 24 k-points, bands at 48 k-points): 14 s on 16 vCPUs (AMD EPYC).", "r²SCAN single point with band energies (18 atoms, 24 k-points, bands at 8 k-points): 29 s on 4 vCPUs (AMD EPYC).", "r²SCAN+SOC single point with band energies (18 atoms, 24 k-points, with a search for the band edges over many further k-points): 93 s on 16 vCPUs (AMD EPYC).", "Together these used 71 vCPU-minutes.", "Of these, the runs added for a study of the band edges with spin–orbit coupling (methods run: r²SCAN, r²SCAN+SOC) used 35 vCPU-minutes.", "A calculation may also rest on runs that weren't added for it."]}}